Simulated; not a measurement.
{"material": "amorphous SiO₂/largely crystalline HfO₂ with an oxide layer of 75% Sr and 25% Y", "family": "dipole layers between amorphous silica and largely crystalline hafnia", "design": {"dopant": "Y", "codopant": "Sr", "share": 75}, "added_cations_1e14_per_cm2": {"Sr": 5.44, "Y": 1.81}, "method": "Learned potentials made this structure. NEP89 quenched the two films, and PET-MAD relaxed them, and then, with every mass set to 25 u, melted the middle of the stack at 5000 K, held it at 3200 K for 4.5 ps, cooled it to 1400 K in 9 ps and then to 100 K, and relaxed it. r²SCAN at 500 eV (PAW, Γ point, dipole correction) then relaxed it for up to 12 steps, towards 0.12 eV/Å. Atoms tagged 0 stayed where the potentials put them, and those tagged 2 moved as one body. The undoped stacks' and crystalline oxides' values were calculated beforehand in the DFT code, with the same PAW files. A threshold shift is the vacuum step of a blank, which is the same stack with a layer of HfO₂, less this stack's.", "check_against_measurements": "This method missed its check: for six elements, differences between mean shifts were 0.32 V off, where 0.25 was allowed and predicting no change gives 0.44. That supports a large change's direction, and not its size. The other quantities are unchecked. Measured with Sr alone, in other stacks: the most negative of five caps of unknown dose (Kirsch et al., Applied Physics Letters, 2008), whose shifts were 0.25 to 0.6 V in size (Sivasubramani et al., VLSI Symposium 2007). Measured with Y alone, in other stacks: −0.14 V for 0.1 nm of its oxide, and −0.22 V for 0.7 nm (Zheng et al., IEEE Transactions on Electron Devices, 2022).", "limits": "There is no silicon channel, gate metal or fixed charge, and the layer was put at the interface by hand. The potentials have no explicit long-range electrostatics. PET-MAD's energies favour large dipoles more than r²SCAN's do, so it probably exaggerates differences between layers. The slab's free faces can set its gap. The melt's height is fixed by an assumed volume for each oxide, which the added thickness mostly repeats.", "note": "This is one small glass. Its step scatters from glass to glass by 0.6 to 1.2 V, depending on the layer, so only the mean of many is a prediction. A state's shares are as the DFT code divides it among the atoms, and another division would give other shares.", "zero_of_the_shifts": "The blank only adds HfO₂ to HfO₂, which should shift nothing, yet its vacuum step lies 0.26 ± 0.05 V from that of the stack with no layer, for an unknown cause. So the zero of these shifts is unsure by about that much, and those from the blank were mostly more negative than the measured ones.", "threshold_shift_of_all_cells_V": {"mean": -1.021, "standard_error": 0.069, "cells": 126, "mean_from_the_stack_with_no_layer": -0.76}, "r2SCAN": {"vacuum_step_hafnia_less_silica_eV": 0.659, "slab_gap_eV": 3.398, "highest_filled_state_shares": {"O": 0.95, "Si": 0.0, "Hf": 0.04, "Sr": 0.0, "Y": 0.0}, "lowest_empty_state_shares": {"O": 0.68, "Si": 0.27, "Hf": 0.01, "Sr": 0.04, "Y": 0.01}, "threshold_shift_V": -1.393, "largest_force_left_eV_per_angstrom": 0.319, "dopants": {"Sr": {"effective_coordination_number": 4.58, "oxygen_bond_angstrom": 2.474, "share_of_its_oxygens_on_Si": 0.16, "share_of_its_oxygens_on_Hf": 0.74}, "Y": {"effective_coordination_number": 4.72, "oxygen_bond_angstrom": 2.236, "share_of_its_oxygens_on_Si": 0.36, "share_of_its_oxygens_on_Hf": 0.45}}, "Si_O_Si_bridges": 46, "oxygens_on_one_Si": 4, "O_O_bonds": 0}, "structure_from_the_learned_potentials": {"cell_angstrom": [10.5, 10.5, 29.0], "elements": "O O Si O O O O O O O Si O O O Si Si O O Si Si O O Si Si O O Si O Si Si O Si Si Si Si Si O Si Si O Si O Si O O O O O Si O O O O O O Si O O O O O O O Si O O Si O O O O O O Hf Hf Hf O O O Hf O O O O O Hf O O O Hf Hf Hf O O O Hf O O O O O Hf O O O O O O O Hf O O O O Hf O Hf O O Hf Hf O O O Hf O O O O O Hf O Hf Hf Hf Hf O Hf O O O Hf O Hf O O Sr O O O Sr O Y O Sr O Sr Y Sr O Sr", "tags": "10100010110100101111011010000011100011111111101011110000100000100001011122112221211122111112122221211212212122121111121221112222222111121112222111111111111111111", "positions_angstrom": [[5.137, 8.597, 11.874], [10.096, 2.97, 6.077], [1.247, 9.561, 11.148], [10.276, 7.886, 8.2], [8.275, 9.634, 7.557], [0.673, 5.413, 7.319], [8.252, 4.581, 10.46], [6.567, 9.819, 5.412], [1.139, 6.183, 9.743], [2.068, 2.962, 13.569], [7.968, 6.648, 6.426], [6.918, 4.323, 13.509], [10.433, 0.871, 7.622], [6.603, 4.826, 8.418], [6.247, 7.412, 12.136], [10.237, 1.318, 6.067], [4.314, 3.919, 13.068], [6.367, 2.155, 12.215], [6.224, 1.471, 10.746], [1.707, 6.578, 11.201], [8.426, 7.992, 5.57], [2.912, 3.376, 10.919], [5.873, 3.715, 12.505], [3.906, 7.888, 7.976], [8.716, 0.157, 12.078], [9.047, 0.356, 5.443], [1.273, 0.52, 8.453], [5.052, 3.951, 6.596], [8.095, 9.594, 5.944], [8.754, 8.41, 8.509], [5.702, 4.248, 10.936], [3.873, 8.495, 10.911], [3.429, 2.199, 9.937], [2.573, 0.771, 5.913], [4.541, 2.48, 7.047], [5.128, 10.182, 6.077], [2.849, 9.613, 11.46], [9.882, 1.292, 12.172], [7.903, 9.609, 11.212], [5.897, 6.827, 13.54], [6.738, 5.124, 10.055], [3.265, 7.008, 11.131], [2.732, 3.88, 12.461], [0.684, 0.305, 11.992], [0.882, 7.987, 11.596], [2.347, 10.496, 7.348], [9.83, 2.032, 13.558], [4.578, 6.407, 7.827], [8.747, 3.137, 9.808], [9.712, 2.376, 10.9], [6.534, 6.616, 10.717], [7.35, 2.228, 9.727], [7.896, 7.128, 7.995], [5.435, 1.147, 6.759], [3.135, 2.264, 6.251], [9.962, 4.317, 7.039], [6.645, 10.404, 10.625], [4.354, 2.448, 8.654], [2.32, 7.533, 7.737], [6.473, 6.124, 6.069], [8.878, 5.3, 6.316], [1.109, 0.936, 5.232], [4.181, 8.65, 9.363], [0.96, 6.769, 8.213], [9.624, 3.639, 8.486], [4.681, 8.892, 6.962], [5.628, 5.337, 7.22], [2.013, 1.631, 9.367], [3.78, 10.468, 5.153], [8.69, 8.856, 10.034], [1.758, 5.292, 12.24], [0.957, 9.843, 9.569], [5.791, 5.707, 21.836], [7.046, 2.205, 23.418], [8.814, 0.321, 18.536], [5.808, 2.22, 19.755], [8.514, 5.709, 22.023], [5.792, 2.206, 21.836], [5.754, 0.456, 23.792], [3.371, 7.357, 18.271], [5.752, 7.462, 23.792], [3.854, 3.981, 16.291], [7.152, 0.69, 19.613], [1.924, 7.392, 19.897], [0.499, 3.958, 23.784], [9.63, 7.457, 22.311], [10.212, 9.042, 15.079], [9.887, 7.46, 20.241], [9.435, 6.204, 14.78], [6.384, 10.333, 16.513], [3.181, 0.511, 18.095], [7.048, 9.204, 23.418], [4.635, 0.397, 20.216], [3.266, 2.208, 22.032], [5.794, 9.202, 21.834], [9.629, 3.957, 22.31], [0.5, 0.457, 23.785], [7.435, 9.148, 18.173], [8.516, 9.206, 22.024], [4.583, 3.943, 20.146], [7.028, 3.805, 19.445], [4.378, 7.46, 22.322], [9.994, 9.14, 18.214], [8.196, 7.455, 23.841], [2.941, 3.957, 23.844], [4.734, 5.7, 18.216], [5.753, 3.96, 23.793], [4.626, 7.673, 19.956], [8.193, 3.957, 23.836], [1.791, 9.206, 23.417], [2.163, 5.705, 18.009], [0.499, 7.457, 23.785], [2.614, 0.615, 16.122], [9.933, 3.975, 20.102], [6.129, 5.644, 19.627], [7.154, 7.441, 20.087], [0.791, 2.286, 19.671], [0.542, 5.701, 21.828], [8.063, 0.876, 16.698], [1.792, 5.705, 23.416], [7.048, 5.707, 23.417], [1.94, 4.008, 19.878], [4.72, 2.076, 18.088], [10.023, 1.918, 18.095], [9.629, 0.458, 22.312], [3.264, 9.21, 22.032], [2.94, 0.458, 23.847], [3.265, 5.709, 22.03], [0.539, 2.205, 21.83], [8.195, 0.456, 23.839], [4.38, 0.458, 22.323], [9.921, 0.411, 20.243], [8.589, 7.476, 18.666], [0.908, 9.164, 19.722], [5.94, 9.268, 19.702], [4.38, 3.96, 22.32], [5.229, 0.706, 15.176], [3.392, 3.982, 18.307], [4.921, 9.711, 17.885], [0.541, 9.202, 21.83], [8.512, 2.206, 22.023], [1.793, 2.207, 23.416], [2.938, 7.457, 23.845], [0.776, 5.686, 19.682], [3.579, 7.429, 16.233], [10.048, 6.093, 18.064], [0.822, 7.139, 16.145], [4.578, 1.314, 10.684], [2.263, 9.102, 18.094], [7.604, 8.386, 12.27], [9.29, 4.405, 13.263], [6.674, 8.751, 15.439], [8.521, 8.064, 14.437], [1.896, 0.481, 19.736], [8.762, 4.028, 17.871], [2.155, 2.356, 18.06], [0.12, 0.774, 15.625], [3.652, 2.264, 15.122], [5.444, 5.776, 15.779], [7.342, 6.033, 17.938], [4.255, 8.98, 14.555]]}, "structure_after_r2SCAN": {"cell_angstrom": [10.5, 10.5, 29.0], "elements": "O O Si O O O O O O O Si O O O Si Si O O Si Si O O Si Si O O Si O Si Si O Si Si Si Si Si O Si Si O Si O Si O O O O O Si O O O O O O Si O O O O O O O Si O O Si O O O O O O Hf Hf Hf O O O Hf O O O O O Hf O O O Hf Hf Hf O O O Hf O O O O O Hf O O O O O O O Hf O O O O Hf O Hf O O Hf Hf O O O Hf O O O O O Hf O Hf Hf Hf Hf O Hf O O O Hf O Hf O O Sr O O O Sr O Y O Sr O Sr Y Sr O Sr", "tags": "10100010110100101111011010000011100011111111101011110000100000100001011122112221211122111112122221211212212122121111121221112222222111121112222111111111111111111", "positions_angstrom": [[5.151, 8.442, 11.911], [10.096, 2.97, 6.077], [1.284, 9.574, 11.136], [10.276, 7.886, 8.2], [8.275, 9.634, 7.557], [0.673, 5.413, 7.319], [8.256, 4.555, 10.459], [6.567, 9.819, 5.412], [1.081, 6.18, 9.724], [1.97, 3.053, 13.402], [7.968, 6.648, 6.426], [6.736, 4.131, 13.707], [10.433, 0.871, 7.622], [6.603, 4.826, 8.418], [6.419, 7.426, 12.053], [10.237, 1.318, 6.067], [4.206, 4.068, 12.961], [6.319, 2.178, 12.146], [6.186, 1.472, 10.711], [1.669, 6.616, 11.153], [8.426, 7.992, 5.57], [2.891, 3.481, 10.795], [5.785, 3.698, 12.551], [3.906, 7.888, 7.976], [8.744, 0.291, 11.907], [9.047, 0.356, 5.443], [1.273, 0.52, 8.453], [5.052, 3.951, 6.596], [8.095, 9.594, 5.944], [8.754, 8.41, 8.509], [5.727, 4.335, 10.988], [3.916, 8.444, 10.919], [3.4, 2.23, 9.919], [2.573, 0.771, 5.913], [4.541, 2.48, 7.047], [5.128, 10.182, 6.077], [2.893, 9.581, 11.473], [9.943, 1.347, 12.083], [7.919, 9.686, 11.166], [6.439, 6.671, 13.409], [6.76, 5.138, 10.056], [3.23, 6.988, 11.021], [2.656, 3.974, 12.336], [0.747, 0.329, 11.984], [0.878, 8.022, 11.57], [2.347, 10.496, 7.348], [9.839, 2.091, 13.446], [4.578, 6.407, 7.827], [8.747, 3.122, 9.79], [9.798, 2.387, 10.791], [6.651, 6.676, 10.597], [7.345, 2.218, 9.699], [7.896, 7.128, 7.995], [5.435, 1.147, 6.759], [3.135, 2.264, 6.251], [9.962, 4.317, 7.039], [6.596, 10.4, 10.598], [4.354, 2.448, 8.654], [2.32, 7.533, 7.737], [6.473, 6.124, 6.069], [8.878, 5.3, 6.316], [1.109, 0.936, 5.232], [4.215, 8.646, 9.364], [0.96, 6.769, 8.213], [9.624, 3.639, 8.486], [4.681, 8.892, 6.962], [5.628, 5.337, 7.22], [1.994, 1.652, 9.343], [3.78, 10.468, 5.153], [8.706, 8.908, 10.002], [1.697, 5.374, 12.199], [0.998, 9.839, 9.558], [5.426, 6.771, 21.329], [6.681, 3.269, 22.91], [8.43, 1.412, 18.015], [5.488, 3.315, 19.226], [8.149, 6.773, 21.515], [5.427, 3.27, 21.328], [5.389, 1.52, 23.285], [2.956, 8.42, 17.903], [5.387, 8.526, 23.284], [3.203, 5.155, 15.846], [6.762, 1.758, 19.074], [1.547, 8.429, 19.473], [0.134, 5.022, 23.276], [9.265, 8.522, 21.803], [9.899, 9.023, 14.839], [9.53, 8.528, 19.733], [9.192, 6.091, 14.783], [6.168, 10.947, 15.931], [2.922, 1.499, 17.904], [6.683, 10.268, 22.91], [4.248, 1.47, 19.642], [2.901, 3.272, 21.524], [5.429, 10.266, 21.326], [9.264, 5.021, 21.802], [0.135, 1.521, 23.277], [7.115, 10.162, 17.738], [8.151, 10.27, 21.516], [4.254, 4.986, 19.651], [6.679, 4.884, 18.81], [4.013, 8.524, 21.814], [9.658, 10.25, 17.72], [7.83, 8.52, 23.333], [2.576, 5.022, 23.336], [4.361, 6.766, 17.783], [5.388, 5.024, 23.285], [4.28, 8.722, 19.511], [7.828, 5.022, 23.328], [1.426, 10.27, 22.91], [1.808, 6.726, 17.66], [0.134, 8.521, 23.277], [2.384, 1.386, 15.861], [9.56, 5.033, 19.598], [5.811, 6.695, 19.116], [6.834, 8.433, 19.536], [0.384, 3.319, 19.179], [0.177, 6.766, 21.32], [7.872, 1.486, 16.037], [1.427, 6.769, 22.909], [6.682, 6.772, 22.91], [1.565, 5.014, 19.428], [4.4, 3.178, 17.511], [9.622, 2.986, 17.583], [9.264, 1.522, 21.804], [2.899, 10.274, 21.524], [2.575, 1.522, 23.339], [2.899, 6.773, 21.523], [0.174, 3.269, 21.322], [7.83, 1.52, 23.332], [4.015, 1.522, 21.815], [9.534, 1.474, 19.732], [8.313, 8.521, 18.126], [0.522, 10.213, 19.274], [5.626, 10.282, 19.208], [4.015, 5.024, 21.813], [4.951, 1.512, 14.814], [2.991, 5.029, 17.898], [4.626, 10.618, 17.404], [0.176, 10.267, 21.322], [8.147, 3.271, 21.516], [1.428, 3.271, 22.908], [2.573, 8.522, 23.337], [0.375, 6.705, 19.22], [3.049, 8.403, 15.819], [9.728, 7.122, 17.564], [0.822, 7.103, 15.476], [4.521, 1.323, 10.678], [1.956, 10.183, 17.781], [7.669, 8.495, 12.232], [9.003, 4.339, 13.28], [6.257, 9.245, 15.004], [8.139, 7.979, 14.581], [1.512, 1.536, 19.393], [8.437, 5.11, 17.118], [1.87, 3.31, 17.635], [-0.085, 0.812, 15.478], [3.453, 3.125, 15.162], [4.928, 6.878, 15.444], [7.012, 7.169, 17.255], [3.367, 10.261, 14.382]]}, "run_times": ["melt and quench of 2 cells with the learned potential PET-MAD, 64 runs (161 atoms): 2,506 to 7,075 s each on 4 vCPUs (AMD EPYC, Intel Xeon).", "r²SCAN relaxation, 128 runs (161 atoms): 135 to 1,122 s each on 16 vCPUs (AMD EPYC, Intel Xeon).", "HSE06 single point, 4 runs (161 atoms): 545 to 1,214 s each on 16 vCPUs (AMD EPYC, Intel Xeon)."]}